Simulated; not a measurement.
{"material": "amorphous SiO₂", "defect": "Mg in place of Si", "method": "These results are calculated by density functional theory, in the hybrid HSE06 unless a key names another functional. The film is modelled by 6 periodic cells, with no surface, which were chosen from 12 for a low energy, a wide gap and few dangling bonds. First the learned potential PET-MAD-S 1.6 quenched them from the melt at about 80 K/ps, with springs to keep hot anions from pairing. r²SCAN then aged each by keeping whichever of over 100 local disturbances lowered it, and r²SCAN+rVV10 relaxed it to zero stress. Plain r²SCAN then relaxed its atoms once more. Each site is a random Si atom of a cell. The film only relaxes about the defect, and isn't melted or annealed with it, so an impurity that was there during growth may be bonded otherwise. Our plane-wave PAW DFT code relaxed each charge at fixed volume and spin, first in r²SCAN (500 eV) from distorted starts and from the neighbouring charges' structures, and then in HSE06 (450 eV) from the best of those, at the k-point (¼, ¼, ¼), with Γ too for the band edges. Spin–orbit coupling and zero-point motion are left out. Charged cells have Kumagai and Oba's correction, and vertical levels that of Gake et al., both in our own code, with the film's dielectric constants from perturbation theory in r²SCAN, at Γ in one to three of its cells.", "known_error": "In our tests, mostly on vacancies, H and main-group guests in oxides and nitrides, a site's thermodynamic level in HSE06 moved by 0.05 eV in VASP at the same structures (root mean square), by 0.2 in a cell four times as large, and by 0.2 with 60% more starts, which moved a mean of six sites by 0.1. Most hardly moved, and a few by 1 eV or more. Those starts moved HSE06's vertical levels by 0.4 eV, and formation energies in both HSE06 and r²SCAN by 0.2, apart from two sites in Si₃N₄. Where we compared them, HSE06's gaps of such cells lay from about 1.5 eV under measured ones (SiO₂ and AlN) to about 1 over (Nb₂O₅), so whether a level near an edge is in a real film's gap isn't settled.", "check_against_measurements": "In HSE06, eleven vertical levels in amorphous oxides were 0.9 eV from measured absorption, photoemission and detrapping energies (root mean square), which misses our bar of 0.6, though an absorption also has the attraction that these leave out. The error in a change was 1.2 eV, against 2.1 for predicting none. HSE06's thermodynamic levels in two silicate glasses failed against redox potentials in melts: under 80% of pairs were in order, and changes were worse than predicting none. A melt compensates each charge and these cells don't, and the errors follow the defect's charge, by about 1 eV for each unit.", "warnings": ["Some of these results are doubtful; see the notes after them."], "definitions": "A level is the Fermi level at which two relaxed charges are equal in energy, whatever barrier lies between them. A vertical level keeps the atoms of its first charge, and has no attraction between electron and hole. Each method's edges are its own highest filled and lowest empty levels of the same cell with nothing added. They can be tail states, and they and the film's own traps can lie on the miscoordinated atoms that a fast quench leaves. U is the level at which a charge gains an electron less that at which it loses one. It is given only at sites where every carrier is on or beside the defect, and the spin on the Mg changes in both steps with no bond between anions made or broken, so its mean needn't be the difference of the mean levels. A carrier counts as spread if under about half of it lies in a sphere of 15 atoms' volume. So small a cell can't hold a shallow, hydrogen-like state. A state with no unpaired electron is spin-restricted. Each method has its own state of each charge, which is the lowest that it found, except that one with a spread carrier has to be 0.7 eV lower to count, and one with a carrier trapped elsewhere 0.5 eV. Charges that weren't tried can be lower, as the film itself can trap further carriers. A bond is any contact within 0.45 Å of the covalent radii's sum that no third atom bridges at over 80°. Formation energies have the Fermi level at the method's own valence edge, and exchange atoms with hcp Mg and Si. They leave out what the glass itself gained, where undoing the defect shows a gain. If the Mg held all the change, its formal valence would be the charge plus 4. An atom's spin or share is that in its Voronoi cell.", "charges_tried": ["0", "−1", "−2"], "site": "5 of 6", "place_angstrom": [4.7, 8.15, 3.91], "bonds_of_the_Si_that_was_there_in_r2scan": "O at 1.62, O at 1.62, O at 1.63, O at 1.64 Å", "the_host_cells_atoms_by_number_of_bonds_in_r2scan": {"O": {"2": 72}, "Si": {"4": 36}}, "structure_before_relaxing_made_from_the_r2scan_host": {"lattice_angstrom": [[11.877, -0.06, -0.297], [-0.068, 11.385, -0.465], [-0.317, -0.476, 11.243]], "positions_angstrom": {"O1": [5.76, 6.25, 10.24], "O2": [6.48, -0.36, 7.38], "O3": [9.84, 4.15, 0.96], "O4": [4.8, 6.81, 7.69], "O5": [5.25, 3.54, -0.12], "O6": [11.4, 9.49, 7.95], "O7": [1.22, 1.02, 10.57], "O8": [0.94, 4.47, 8.99], "O9": [3.06, 2.71, 9.34], "O10": [4.76, 6.53, 3.7], "O11": [6.75, 5.13, 1.15], "O12": [8.39, 1.08, 6.36], "O13": [3.46, 5.29, 9.33], "O14": [11.2, 0.19, 5.59], "O15": [4.84, 10.05, 8.8], "O16": [8.43, 9.53, -0.23], "O17": [0.31, 7.93, 6.27], "O18": [10.52, 5.15, 7.31], "O19": [1.69, 4.62, 3.09], "O20": [1.73, 10.85, 5.32], "O21": [11.64, 9.66, 3.37], "O22": [7.74, 4.56, 10.16], "O23": [7.79, 10.16, 4.8], "O24": [3.38, 1.71, 6.04], "O25": [1.14, 8.69, 1.66], "O26": [3.09, -0.08, 7.99], "O27": [7.16, 10.96, 9.42], "O28": [11.54, 10.78, 1.01], "O29": [11.13, 3.67, 3.34], "O30": [5.88, 9.14, 3.41], "O31": [1.48, 3.14, 5.09], "O32": [8.21, 7.13, 0.59], "O33": [2.55, 6.49, 1.58], "O34": [5.38, 1.32, 9.15], "O35": [4.0, 4.14, 4.92], "O36": [0.9, 0.68, 3.74], "O37": [10.39, 8.42, 1.27], "O38": [9.08, 2.22, 2.79], "O39": [0.43, 2.06, 1.6], "O40": [10.5, 5.2, 9.89], "O41": [5.85, 4.47, 8.34], "O42": [8.43, 3.48, 5.41], "O43": [0.14, 6.98, 8.76], "O44": [8.76, 6.06, 5.4], "O45": [2.18, 11.55, 1.0], "O46": [9.72, 10.61, 9.69], "O47": [0.37, 5.49, 5.24], "O48": [2.37, 10.06, 9.78], "O49": [11.27, 2.87, 10.47], "O50": [2.61, 6.65, 6.09], "O51": [4.87, 4.12, 2.52], "O52": [2.78, 4.05, 7.15], "O53": [8.74, 4.79, 3.16], "O54": [9.83, 7.63, 7.18], "O55": [2.08, 3.88, 0.6], "O56": [8.58, 0.67, 0.89], "O57": [3.46, 8.61, 2.96], "O58": [8.94, 10.24, 7.17], "O59": [8.21, 9.15, 2.38], "O60": [2.93, 8.65, 7.65], "O61": [7.23, 0.16, 3.11], "O62": [4.5, 8.36, 5.51], "O63": [6.49, 4.88, 4.53], "O64": [12.04, 5.45, 0.88], "O65": [10.86, 0.6, 8.24], "O66": [10.53, 2.55, 6.63], "O67": [8.22, 3.13, 7.99], "O68": [8.02, 5.79, 7.86], "O69": [1.38, 7.4, 3.87], "O70": [1.12, 1.52, 7.31], "O71": [4.06, 1.26, -0.15], "O72": [6.72, 2.42, 1.75], "Si73": [2.38, 0.64, 6.76], "Si74": [1.17, 6.89, 5.38], "Si75": [8.08, 4.83, 4.62], "Si76": [5.0, 4.93, 3.92], "Si77": [8.91, 2.57, 6.63], "Si78": [0.38, 11.02, 4.43], "Si79": [1.68, 5.13, 1.58], "Si80": [2.34, -0.01, 11.17], "Si81": [4.96, 5.73, 8.9], "Si82": [11.41, 1.22, 6.86], "Si83": [0.97, 2.71, 0.21], "Si84": [2.16, 7.78, 2.51], "Si85": [0.64, 4.23, 4.26], "Si86": [2.52, 4.12, 8.73], "Si87": [3.27, 9.99, 8.44], "Si88": [7.87, 1.35, 2.16], "Si89": [11.62, 9.34, 1.76], "Si90": [11.41, 7.98, 7.39], "Si91": [5.91, 3.77, 1.33], "Si92": [10.19, 10.55, 8.15], "Si93": [8.62, 11.03, -0.79], "Si94": [7.47, 4.44, 8.57], "Si95": [5.99, -0.18, 8.91], "Si96": [9.28, 6.15, 6.92], "Si97": [3.75, 7.59, 6.74], "Si98": [-0.37, 5.43, 8.9], "Si99": [9.73, 3.69, 2.53], "Si100": [0.83, 0.6, 2.14], "Si101": [4.27, 1.99, 10.14], "Si102": [7.25, 6.03, -0.09], "Si103": [7.87, 10.96, 6.2], "Si104": [8.8, 8.56, 1.0], "Si105": [10.65, 4.21, 11.17], "Si106": [7.23, 10.04, 3.3], "Si107": [2.95, 3.27, 5.77], "Mg108": [4.7, 8.15, 3.91]}}, "gap_in_hse06_ev": 7.45, "gap_in_r2scan_ev": 6.3, "levels": [{"charges": "0/−1", "above_valence_edge_in_hse06_ev": 2.57, "below_conduction_edge_in_hse06_ev": 4.88, "above_valence_edge_in_r2scan_ev": 1.43, "notes_on_hse06": ["Here the spin changes on the atoms beside the Mg, and hardly on the Mg itself."]}, {"charges": "−1/−2", "above_valence_edge_in_hse06_ev": 3.4, "below_conduction_edge_in_hse06_ev": 4.05, "above_valence_edge_in_r2scan_ev": 2.66, "notes_on_hse06": ["Here the spin changes on the atoms beside the Mg, and hardly on the Mg itself."]}], "vertical_levels": [{"from_charge": "0", "to_charge": "−1", "above_valence_edge_in_hse06_ev": 7.28, "below_conduction_edge_in_hse06_ev": 0.17}, {"from_charge": "−1", "to_charge": "0", "above_valence_edge_in_hse06_ev": 1.11, "below_conduction_edge_in_hse06_ev": 6.34}, {"from_charge": "−1", "to_charge": "−2", "above_valence_edge_in_hse06_ev": 5.36, "below_conduction_edge_in_hse06_ev": 2.08}, {"from_charge": "−2", "to_charge": "−1", "above_valence_edge_in_hse06_ev": 2.4, "below_conduction_edge_in_hse06_ev": 5.05}], "states_in_hse06": [{"charge": "0", "unpaired_electrons": 0, "carriers": "on or beside the defect", "lowest_of_the_charges_tried_at_fermi_levels": "below 2.57 eV", "formation_energy_in_r2scan_ev": 6.1, "bonds_of_the_added_Mg": "O at 1.82, O at 1.83, O at 2.12, O at 2.30 Å", "new_bonds_between_anions": ["O10–O62 at 1.46 Å"], "other_minima": [{"uncorrected_energy_over_this_in_hse06_ev": 0.36, "unpaired_electrons": 2}, {"uncorrected_energy_over_this_in_hse06_ev": 0.43, "unpaired_electrons": 0}], "unpaired_electrons_tried_in_either_method": [0, 2], "starts": {"HSE06": 5, "r²SCAN": 16}, "largest_force_ev_per_angstrom": 0.037, "relaxed_positions_of_atoms_that_moved_over_0.15_angstrom": {"O4": [4.73, 6.64, 7.71], "O5": [5.1, 3.4, 0.06], "O7": [1.15, 0.9, 10.46], "O10": [4.37, 6.54, 4.08], "O13": [3.46, 5.16, 9.43], "O16": [8.45, 9.77, 0.05], "O21": [11.66, 9.57, 3.49], "O25": [0.64, 8.25, 1.68], "O28": [11.38, 10.57, 1.1], "O30": [5.51, 10.28, 3.75], "O31": [1.42, 3.28, 5.19], "O32": [8.02, 7.28, 0.59], "O33": [2.5, 6.37, 1.5], "O35": [4.07, 4.04, 5.04], "O36": [1.01, 0.5, 3.62], "O37": [9.94, 8.48, 1.81], "O38": [9.19, 2.32, 2.74], "O39": [0.36, 1.81, 1.52], "O45": [1.98, 11.2, 0.74], "O47": [0.28, 5.66, 5.03], "O48": [2.33, 9.93, 9.47], "O50": [2.46, 6.48, 6.19], "O51": [4.84, 4.33, 2.6], "O52": [2.85, 3.95, 7.24], "O55": [2.02, 3.69, 0.61], "O56": [8.51, 1.0, 0.7], "O57": [3.24, 8.78, 2.21], "O59": [7.47, 9.11, 2.43], "O60": [3.26, 8.72, 7.16], "O61": [7.51, 0.34, 3.08], "O62": [4.69, 7.44, 5.19], "O63": [6.49, 5.1, 4.57], "O69": [1.71, 7.53, 3.91], "O71": [3.95, 1.07, -0.19], "O72": [6.73, 2.59, 1.92], "Si76": [4.98, 4.93, 4.08], "Si80": [2.23, -0.21, 10.98], "Si83": [0.9, 2.55, 0.18], "Si84": [2.06, 7.76, 2.3], "Si87": [3.37, 9.94, 8.22], "Si88": [7.95, 1.53, 2.11], "Si89": [11.37, 9.17, 1.93], "Si97": [3.75, 7.29, 6.64], "Si100": [0.76, 0.34, 2.04], "Si101": [4.22, 1.86, 10.24], "Si104": [8.45, 8.68, 1.23], "Si106": [7.03, 10.36, 3.4], "Mg108": [4.48, 8.78, 3.56]}}, {"charge": "−1", "unpaired_electrons": 1, "carriers": "on or beside the defect", "lowest_of_the_charges_tried_at_fermi_levels": "above 2.57 eV and below 3.40 eV", "formation_energy_in_r2scan_ev": 7.53, "correction_included_in_hse06_ev": 0.46, "bonds_of_the_added_Mg": "O at 1.87, O at 1.88, O at 1.94, O at 2.10 Å", "atoms_with_most_spin": [{"atom": "O10", "spin": 0.54, "from_the_added_atom_angstrom": 2.1, "bonds": "Si at 1.63, Mg at 2.10 Å"}, {"atom": "O62", "spin": 0.42, "from_the_added_atom_angstrom": 1.9, "bonds": "Si at 1.60, Mg at 1.94 Å"}], "unpaired_electrons_tried_in_either_method": [1], "starts": {"HSE06": 4, "r²SCAN": 12}, "largest_force_ev_per_angstrom": 0.041, "relaxed_positions_of_atoms_that_moved_over_0.15_angstrom": {"O3": [9.82, 4.32, 0.93], "O4": [4.75, 6.77, 7.82], "O10": [4.51, 6.47, 3.77], "O16": [8.35, 9.71, -0.05], "O23": [7.91, 10.29, 4.76], "O25": [0.79, 8.38, 1.63], "O29": [11.19, 3.82, 3.27], "O30": [5.57, 10.18, 3.57], "O32": [8.1, 7.24, 0.6], "O37": [10.09, 8.54, 1.59], "O38": [9.23, 2.37, 2.71], "O47": [0.4, 5.62, 5.12], "O56": [8.69, 0.92, 0.72], "O57": [3.35, 8.81, 2.3], "O59": [7.69, 9.11, 2.44], "O60": [3.03, 8.68, 7.53], "O61": [7.59, 0.35, 3.06], "O62": [4.7, 7.99, 5.51], "O69": [1.69, 7.5, 3.86], "Si74": [1.28, 6.97, 5.31], "Si84": [2.17, 7.81, 2.31], "Si88": [8.03, 1.51, 2.07], "Si89": [11.48, 9.26, 1.86], "Si99": [9.78, 3.86, 2.5], "Si104": [8.54, 8.67, 1.16], "Si106": [7.09, 10.35, 3.34], "Mg108": [4.63, 8.56, 3.65]}}, {"charge": "−2", "unpaired_electrons": 0, "lowest_of_the_charges_tried_at_fermi_levels": "above 3.40 eV", "formation_energy_in_r2scan_ev": 10.19, "correction_included_in_hse06_ev": 1.75, "bonds_of_the_added_Mg": "O at 1.89, O at 1.92, O at 1.94, O at 1.99 Å", "unpaired_electrons_tried_in_either_method": [0], "starts": {"HSE06": 2, "r²SCAN": 7}, "largest_force_ev_per_angstrom": 0.008, "relaxed_positions_of_atoms_that_moved_over_0.15_angstrom": {"O1": [5.65, 6.31, 10.34], "O3": [9.86, 4.34, 0.96], "O10": [4.55, 6.31, 3.81], "O12": [8.32, 1.18, 6.73], "O16": [8.3, 9.6, -0.22], "O17": [0.43, 7.98, 6.18], "O20": [1.61, 10.71, 5.34], "O22": [7.78, 4.81, 10.28], "O23": [7.92, 10.44, 4.79], "O24": [3.29, 1.52, 6.04], "O25": [0.99, 8.47, 1.59], "O26": [2.99, -0.23, 8.03], "O29": [11.18, 3.85, 3.32], "O30": [5.96, 9.59, 3.25], "O32": [7.98, 7.31, 0.81], "O35": [4.03, 3.82, 4.87], "O38": [9.24, 2.35, 2.68], "O41": [5.94, 4.56, 8.43], "O44": [8.57, 6.01, 5.47], "O47": [0.51, 5.54, 5.24], "O51": [4.84, 3.95, 2.48], "O52": [2.82, 3.91, 7.13], "O54": [9.92, 7.64, 6.95], "O56": [8.7, 0.75, 0.82], "O57": [3.44, 8.79, 2.55], "O59": [8.43, 9.48, 2.43], "O60": [2.89, 8.5, 7.92], "O61": [7.41, 0.46, 3.12], "O62": [4.5, 8.57, 5.78], "O63": [6.44, 4.64, 4.47], "O67": [8.34, 3.37, 8.09], "O68": [8.11, 6.0, 8.0], "O69": [1.59, 7.4, 3.83], "O72": [6.88, 2.53, 1.58], "Si73": [2.3, 0.48, 6.78], "Si74": [1.36, 6.93, 5.33], "Si76": [4.91, 4.8, 3.9], "Si84": [2.27, 7.82, 2.38], "Si88": [8.02, 1.49, 2.07], "Si90": [11.48, 7.98, 7.26], "Si94": [7.55, 4.64, 8.69], "Si99": [9.8, 3.85, 2.51], "Si102": [7.16, 6.17, 0.03], "Si104": [8.72, 8.71, 1.07], "Si106": [7.31, 10.31, 3.28], "Si107": [2.93, 3.09, 5.75]}}], "notes_on_the_results": {"warnings": ["HSE06 often shares a hole between two O in silica, as at five of our six sites of Al there, where spin resonance finds it on one."]}}